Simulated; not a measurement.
{"formula": "CuVTe2", "space_group": "P2_1/m", "property": "orbital make-up of the electronic states", "method": {"name": "r²SCAN, with Löwdin's projections of the states", "program": "our DFT code", "known_error": "In our tests on 61 crystals, our DFT code and VASP agreed within 0.05 eV on a centre and 1 point on a share nine times in ten, but another choice of orbitals often changes a share by 10 to 60% of itself, and typically moves a centre by 0.1 eV, or by 0.3 for an early metal's d and 0.7 for a metal's p."}, "notes": ["Our DFT code projects the states on free atoms' orbitals, made orthogonal by Löwdin's method, and our own script averages over energy, so counts and shares are approximate.", "A shell's centre is the mean energy of the middle 80% of its filled states, over all its element's atoms, and its marks are the means around their 10% and 90% points. Its count includes its share of the bonds, so a formally empty shell has one too.", "Energies are from the Fermi level, and states are counted down to −12 eV, or −17 for V 3d, Te 5s and Te 5p. A shell may have gaps between its marks, so its centre is a mean and needn't be a level. Weight in a distant band can pull a mark far out, and the centre too.", "Densities of states are of both spins, and are converged to about 5%, except beside narrow peaks and in dips. Those at the Fermi level are averaged over about 0.1 eV, so beside a steep edge they take in its tail.", "The rest of the states lies in shells that aren't named, such as most elements' outer s, or in no orbital, as between the atoms. Most metals' empty p shells aren't projected on, so their neighbours' counts and shares take in part of that weight.", "These states are calculated without spin–orbit coupling, which would split Te 5p.", "The remaining notes are on the crystal's structure and ground state.", "r²SCAN can give a metal moments that are too large, or that the real one lacks, and can choose the wrong order."], "caution": "The crystal's structure or ground state is in some doubt; see the notes after the results.", "values": {"filled_shells": {"Cu 3d": {"electrons_per_atom": 9.8, "centre_eV": -3.01, "lower_mark_eV": -4.2, "upper_mark_eV": -1.8}, "V 3d": {"electrons_per_atom": 3.8, "centre_eV": -1.83, "lower_mark_eV": -4.2, "upper_mark_eV": -0.7}, "Te 5s": {"electrons_per_atom": 1.8, "centre_eV": -11.79, "lower_mark_eV": -12.7, "upper_mark_eV": -8.6}, "Te 5p": {"electrons_per_atom": 4.5, "centre_eV": -3.41, "lower_mark_eV": -5.6, "upper_mark_eV": -1.3}}, "states_at_the_fermi_level_per_eV_per_atom": 0.14, "mean_states_per_eV_per_atom_in_ranges_from_the_fermi_level": {"−1.5 to 0 eV": 0.6, "−0.3 to 0 eV": 0.089, "0 to 0.3 eV": 0.45, "0 to 1.5 eV": 0.45}, "shares_at_the_fermi_level_percent": {"V 3d": 65, "Te 5p": 23, "Cu 3d": 4, "Te 5s": 2, "the rest": 5}, "states_at_the_fermi_level_per_eV_per_atom_of_its_element": {"Cu 3d": 0.023, "V 3d": 0.36, "Te 5s": 0.006, "Te 5p": 0.064}}, "structure": {"cell": {"a": 6.804, "b": 4.039, "c": 7.08, "beta": 108.71}, "sites": [["Cu", "2e", 0.1029, 0.25, 0.095], ["V", "2e", 0.299, 0.25, 0.5043], ["Te", "2e", 0.5067, 0.25, 0.2398], ["Te", "2e", 0.9904, 0.25, 0.7078]], "relaxed_in": "r²SCAN", "starting_structure": "a calculated one from the Alexandria database"}, "ground_state": {"method": "r²SCAN", "program": "our DFT code", "energy_above_hull_meV_per_atom": 6, "magnetic_order": "ferromagnetic", "kind_of_order_is_decided_in_this_method": false}, "notes_on_the_results": {"notes": ["Within 1.5 eV of the Fermi level the density of states, per eV and atom and averaged over about 0.1 eV, is highest (1.10) at −1.20 eV. Within 1.5 eV of the Fermi level it is lowest (0.085) at −0.10 eV.", "The remaining notes are on the crystal's structure and ground state.", "The magnetic order is undecided, since the lowest states are too close to rank with confidence.", "Spin–orbit coupling takes the ground state's density of states at the Fermi level from 0.14 to 0.19 per eV per atom."]}, "run_times": {"this_property": ["Our DFT code, r²SCAN single point with density of states (8 atoms, 324 k-points, 1,600-point k-mesh for the density of states, spin-polarised): 95 s on 16 vCPUs (AMD EPYC)."]}}